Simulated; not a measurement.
{"formula": "ThCl4", "space_group": "I4_1/amd", "property": "infrared spectrum", "method": {"name": "r²SCAN+rVV10, from the harmonic vibrations at Γ and the Born charges, with the response to a field in r²SCAN", "program": "dft", "known_error": "In our tests of r²SCAN on 200 measured infrared and Raman lines of 41 crystals, half of the frequencies were within 1.6% and nine in ten within 7%, soft ones worst, but no intensity was compared with a measurement."}, "notes": ["By symmetry, the optical modes are 2A1g + 3B1g + B2g + 4Eg, seen in Raman spectra alone; 2A2u + 3Eu, seen in infrared spectra alone; and A1u + A2g + B1u + 2B2u, seen in neither.", "Only a few kinds of bond are examined in naming a mode's motion, so it may also stretch others.", "The lines are at their harmonic, transverse frequencies. Stability away from Γ wasn't calculated. Intensities are areas, averaged over directions and for a mole of the formula as it's written. A relative one has the largest as 100, and is null where symmetry forbids the line. Brackets give the direction of the field that is absorbed. Only the main shares of the kinetic energy are given.", "The values leave out spin–orbit coupling.", "The remaining notes are on the crystal's structure and ground state.", "A real form can lie above another if it is made at high pressure or temperature. DFT can also misrank two forms, as r²SCAN puts rutile above anatase, and hcp Co above bcc.", "The gap of a halide in r²SCAN+rVV10 is typically 25 to 35% too narrow, by our tests.", "With spin–orbit coupling a gap in r²SCAN+rVV10 is usually too narrow, so it needn't be nearer the real one than the gap without."], "caution": "Some of these results are doubtful; see the notes after them.", "structure": {"origin_choice": 2, "cell": {"a": 8.508, "c": 7.46}, "sites": [["Th", "4a", 0, 0.75, 0.125], ["Cl", "16h", 0, 0.0629, 0.2024]], "relaxed_in": "r²SCAN+rVV10", "starting_structure": "a measured one from the Crystallography Open Database"}, "values": {"infrared_active_lines": 5, "strongest_line_cm-1": 224, "its_intensity_km_per_mol": 580, "total_intensity_km_per_mol": 1165, "highest_polar_longitudinal_frequency_cm-1": 298, "lines": [{"frequency_cm-1": 12, "symmetry": "B1u", "relative_intensity": null, "raman_active": false, "kinetic_energy": "Cl 100%"}, {"frequency_cm-1": 55, "symmetry": "Eg", "relative_intensity": null, "raman_active": true, "kinetic_energy": "Cl 99%"}, {"frequency_cm-1": 62, "symmetry": "B2g", "relative_intensity": null, "raman_active": true, "kinetic_energy": "Cl 100%"}, {"frequency_cm-1": 70, "symmetry": "B1g", "relative_intensity": null, "raman_active": true, "kinetic_energy": "Th 97%"}, {"frequency_cm-1": 73, "symmetry": "A2g", "relative_intensity": null, "raman_active": false, "kinetic_energy": "Cl 100%"}, {"frequency_cm-1": 97, "symmetry": "Eu (⊥ c)", "relative_intensity": 33, "raman_active": false, "kinetic_energy": "Cl 77%, Th 23%"}, {"frequency_cm-1": 104, "symmetry": "Eg", "relative_intensity": null, "raman_active": true, "kinetic_energy": "Th 78%, Cl 22%"}, {"frequency_cm-1": 130, "symmetry": "A1u", "relative_intensity": null, "raman_active": false, "kinetic_energy": "Cl 100%"}, {"frequency_cm-1": 153, "symmetry": "Eu (⊥ c)", "relative_intensity": 31, "raman_active": false, "kinetic_energy": "Cl 100%", "motion": "stretches Th–Cl"}, {"frequency_cm-1": 163, "symmetry": "A2u (∥ c)", "relative_intensity": 37, "raman_active": false, "kinetic_energy": "Cl 69%, Th 31%", "motion": "stretches Th–Cl"}, {"frequency_cm-1": 177, "symmetry": "A1g", "relative_intensity": null, "raman_active": true, "kinetic_energy": "Cl 100%", "motion": "stretches Th–Cl"}, {"frequency_cm-1": 186, "symmetry": "Eg", "relative_intensity": null, "raman_active": true, "kinetic_energy": "Cl 92%", "motion": "stretches Th–Cl"}, {"frequency_cm-1": 201, "symmetry": "B2u", "relative_intensity": null, "raman_active": false, "kinetic_energy": "Cl 100%"}, {"frequency_cm-1": 209, "symmetry": "B1g", "relative_intensity": null, "raman_active": true, "kinetic_energy": "Cl 97%", "motion": "stretches Th–Cl"}, {"frequency_cm-1": 224, "symmetry": "Eu (⊥ c)", "relative_intensity": 100, "raman_active": false, "kinetic_energy": "Cl 85%", "motion": "stretches Th–Cl"}, {"frequency_cm-1": 259, "symmetry": "A2u (∥ c)", "relative_intensity": 0, "raman_active": false, "kinetic_energy": "Cl 93%", "motion": "stretches Th–Cl"}, {"frequency_cm-1": 262, "symmetry": "Eg", "relative_intensity": null, "raman_active": true, "kinetic_energy": "Cl 87%", "motion": "stretches Th–Cl"}, {"frequency_cm-1": 275, "symmetry": "B1g", "relative_intensity": null, "raman_active": true, "kinetic_energy": "Cl 100%", "motion": "stretches Th–Cl"}, {"frequency_cm-1": 301, "symmetry": "A1g", "relative_intensity": null, "raman_active": true, "kinetic_energy": "Cl 100%"}, {"frequency_cm-1": 320, "symmetry": "B2u", "relative_intensity": null, "raman_active": false, "kinetic_energy": "Cl 100%", "motion": "stretches Th–Cl"}]}, "ground_state": {"method": "r²SCAN+rVV10", "program": "dft", "energy_above_hull_meV_per_atom": 14, "magnetic_order": "none"}, "notes_on_the_results": {"notes": ["The Born charges, as means over directions and each element's atoms, are 5.21 for Th and −1.30 for Cl. A line's dipole needn't follow from the mean Born charges, since their principal values run from −2.52 to −0.47 for Cl.", "The lowest vibration at Γ, at 12 cm⁻¹, is too near zero to tell whether the crystal would distort.", "The remaining notes are on the crystal's structure and ground state.", "The crystal lies 14 meV per atom above another structure of this formula, one from the Materials Project in space group I4_1/a."]}, "run_times": {"this_property": ["r²SCAN+rVV10 finite-difference Γ-point phonons with their ground state (10 atoms, 32 k-points): 26 s on 16 vCPUs (AMD EPYC).", "r²SCAN DFPT permittivity and Born charges with their ground state (10 atoms, 32 k-points, further k-points of its own for the field's response): 18 s on 4 vCPUs (AMD EPYC).", "Together these used 8.1 vCPU-minutes."]}}